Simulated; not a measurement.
{"formula": "C8H20Br2N2", "space_group": "P2_1/c", "property": "relaxed structure and formation energy", "method": {"name": "r²SCAN+rVV10", "program": "dft", "known_error": "On molecular and organic crystals with hydrogen in our tests, none with a Hubbard U, it put 14 formation energies 0.1 eV per atom below their measured enthalpies, and made volumes 5% too small, on average. Its competing phases and elements may have used any of our builds. Put on one zero, their energies agreed within 0.13 meV per atom in nine of ten, but about one magnetic run in fifty ended in another state."}, "notes": ["The hull is built from a list of measured and predicted phases of these elements, in the same method. Most of those were relaxed by a learned potential and then loosely by DFT, which in a few left the potential's cell as it was.", "The formation energy leaves out zero-point energy, which matters with so much hydrogen.", "The cohesive energy is relative to free atoms, and not to free molecules.", "An organic compound can lie far above the hull and still keep, since its bonds change only over high barriers.", "The groups are judged by their atoms' distances, and leave out bonds to metals.", "A label such as C1 counts that element's sites, in the structure's order.", "The formation energy is relative to graphite, H₂ molecules, N₂ molecules and solid Br₂.", "Our list of phases has no other structure of this formula, so none was compared.", "In a crystal of molecules, the gap in r²SCAN+rVV10 was typically 35 to 45% narrower than by G₀W₀ in our tests."], "values": {"formation_energy_eV_per_atom": -0.213, "energy_above_hull_meV_per_atom": 132, "cohesive_energy_eV_per_atom": 3.99, "band_gap_eV": 5.41, "gap_is_direct": false, "least_direct_gap_eV": 5.47, "density_g_per_cm3": 1.87, "volume_Å3_per_atom": 8.46, "magnetic_order": "none", "covalent_groups_of_non_metals_per_formula_unit": {"C8H20N2": 1}, "dimensions_of_bonding": 0, "is_polar": false, "nearest_neighbours_Å": {"C–H": 1.09, "C–N": 1.5, "H–Br": 2.71}, "neighbours": {"C1 and C4": "2 H at 1.09 Å (109° apart), 1 N at 1.50 to 1.51 Å and 1 C at 1.51 Å (N–C–C 112 to 113°)", "C2 and C3": "3 H at 1.09 Å and 1 N at 1.50 Å", "H1, H2, H3, H4, H5, H6, H7, H8, H9 and H10": "1 C at 1.09 Å", "N": "4 C (3 at 1.50 and 1 at 1.51 Å)", "Br": "7 H at 2.71 to 2.86 Å"}, "lowest_mixture_of_other_formulas": [{"formula": "CH4", "space_group": "I-43m", "share_of_atoms": 0.469, "formation_energy_eV_per_atom": -0.258, "structure_is_from": "the Materials Project"}, {"formula": "NH4Br", "space_group": "P-43m", "share_of_atoms": 0.375, "formation_energy_eV_per_atom": -0.6, "structure_is_from": "the Materials Project"}, {"formula": "C", "share_of_atoms": 0.156}], "energy_above_that_mixture_meV_per_atom": 132}, "structure": {"cell": {"a": 5.852, "b": 8.365, "c": 11.067, "beta": 92.42}, "sites": [["C", "4e", 0.1111, 0.0707, 0.1051], ["C", "4e", 0.1297, 0.2458, 0.4296], ["C", "4e", 0.1383, 0.6957, 0.913], ["C", "4e", 0.2059, 0.5757, 0.5453], ["H", "4e", -0.0062, 0.0394, 0.1757], ["H", "4e", 0.0041, 0.624, 0.8682], ["H", "4e", 0.0213, 0.1683, 0.3725], ["H", "4e", 0.2142, 0.1661, 0.8744], ["H", "4e", 0.2406, 0.6244, 0.9775], ["H", "4e", 0.2515, 0.1412, 0.1457], ["H", "4e", 0.2557, 0.1751, 0.4817], ["H", "4e", 0.2468, 0.7479, 0.3477], ["H", "4e", 0.2951, 0.6504, 0.6132], ["H", "4e", 0.3238, 0.545, 0.475], ["N", "4e", 0.0228, 0.6757, 0.4826], ["Br", "4e", 0.3996, 0.515, 0.2008]], "relaxed_in": "r²SCAN+rVV10", "before_relaxation": {"source": "a measured one from the Crystallography Open Database", "space_group": "P2_1/c", "cell": {"a": 5.877, "b": 8.458, "c": 11.2, "beta": 92.79}, "sites": [["C", "4e", 0.108, 0.0708, 0.1052], ["C", "4e", 0.1303, 0.2474, 0.4307], ["C", "4e", 0.1413, 0.6983, 0.9148], ["C", "4e", 0.2055, 0.5749, 0.5462], ["H", "4e", 0.009, 0.044, 0.169], ["H", "4e", 0.024, 0.637, 0.874], ["H", "4e", 0.038, 0.186, 0.38], ["H", "4e", 0.208, 0.167, 0.886], ["H", "4e", 0.22, 0.638, 0.973], ["H", "4e", 0.228, 0.13, 0.14], ["H", "4e", 0.23, 0.19, 0.476], ["H", "4e", 0.233, 0.748, 0.356], ["H", "4e", 0.28, 0.637, 0.606], ["H", "4e", 0.318, 0.546, 0.481], ["N", "4e", 0.0241, 0.674, 0.4829], ["Br", "4e", 0.3976, 0.5139, 0.2022]]}}, "measured": ["Measured at 123 K: a = 5.877 Å, b = 8.458 Å, c = 11.200 Å and β = 92.79° (Acta Crystallographica E, 2009; COD 2223710). The relaxed volume is 2.7% smaller. In the measured cell, the relaxed fractional coordinates put every atom but H within 0.04 Å of its measured place, and every H within 0.21 Å. A measured place of H is often rough, above all where it was found with X-rays, which hardly see H and put it too near the atom that it is bonded to."], "notes_on_the_results": {"notes": ["DFT reaches this structure both by itself and after a learned potential has taken the relaxation's first steps. No distortion of lower symmetry was looked for, except any that an order of spins or orbitals brings, so the crystal may be unstable against one.", "The strongest bonds, judged by their lengths, form separate C₈H₂₀N₂ groups and single Br atoms, and the shortest contact between those is H–H at 2.24 Å. That joins two of one kind of part, and not parts of different kinds. Between atoms other than H it is C–Br at 3.51 Å.", "No moments survive from a start with parallel spins.", "The band gap is indirect, from the zone-boundary point k = (0.5, 0, 0) to Γ. The least direct gap lies at Γ. Here k is in the reciprocal axes of the conventional cell."]}, "run_times": {"relaxation_and_ground_state": ["The learned potential PET-MAD, first guess at the structure, which DFT may not use (64 atoms): 33 s on 4 vCPUs (AMD EPYC).", "r²SCAN+rVV10 single point, 2 runs (64 atoms, 16 k-points, spin-polarised): 10 to 11 s each on 16 vCPUs (AMD EPYC).", "r²SCAN+rVV10 relaxation, 4 runs (64 atoms): from 9 s (12 k-points, 4 steps) to 17 s (16 k-points, 8 steps) on 16 vCPUs (AMD EPYC), summing to 51 s.", "r²SCAN+rVV10 single point with band energies, 2 runs (64 atoms, 16 k-points): 9 s (bands at 20 k-points) and 13 s (bands at 55 k-points) on 16 vCPUs (AMD EPYC).", "Together these used 27 vCPU-minutes."]}}